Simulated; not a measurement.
{"formula": "Ti6MnGa2", "space_group": "P-62m", "property": "Bader charges", "method": {"name": "r²SCAN, with Bader's analysis of the density", "program": "our DFT code", "known_error": "In our tests on over 100 crystals, our DFT code's and VASP's mean charges of an element differed by 0.01 e in the median, and by about 0.3 e at most, in perchlorates, where our DFT code's match a calculation with all the electrons."}, "notes": ["Sites are numbered by element in the order of the structure's list, and are given only where an element's atoms differ by 0.05 e or more.", "A Bader charge is not an oxidation state: in a salt it's usually smaller, and in an alloy it also counts how the atoms share the space.", "Our own script averages the atoms' charges, and gives any maximum of the density on a bond between two like atoms of a non-metal or metalloid to those atoms.", "Electrons between the atoms, as in an electride, count as an atom's unless the density has a maximum there.", "The remaining notes are on the crystal's structure and ground state.", "r²SCAN can give a metal moments that are too large, or that the real one lacks, and can choose the wrong order."], "caution": "The crystal's structure or ground state is in some doubt; see the notes after the results.", "structure": {"cell": {"a": 7.347, "c": 3.118}, "sites": [["Ti", "3f", 0.3821, 0, 0], ["Ti", "3g", 0.7389, 0, 0.5], ["Mn", "1a", 0, 0, 0], ["Ga", "2d", "1/3", "2/3", 0.5]], "relaxed_in": "r²SCAN", "starting_structure": "a calculated one from the Alexandria database"}, "values": {"mean_charges_e": {"Ti": 0.94, "Mn": -2.23, "Ga": -1.69}, "charges_of_unlike_sites_e": {"Ti1": 0.96, "Ti2": 0.91}, "mean_basin_volumes_Å3": {"Ti": 12.9, "Mn": 21.8, "Ga": 23.4}}, "ground_state": {"method": "r²SCAN", "program": "our DFT code", "energy_above_hull_meV_per_atom": 47, "magnetic_order": "antiferromagnetic"}, "notes_on_the_results": {"notes": ["The remaining notes are on the crystal's structure and ground state.", "In its magnetic order, a distortion shifts atoms by up to 0.01 Å, which is averaged out in the structure that is given."]}, "run_times": {"this_property": ["Our DFT code, r²SCAN single point with Bader charges (18 atoms, 300 k-points, spin-polarised): 56 s on 16 vCPUs (AMD EPYC)."]}}